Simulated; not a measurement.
{"formula": "CeMg4N4", "space_group": "C2/m", "property": "band gap", "method": {"name": "HSE06, without phonons or spin–orbit coupling, but for the values that name the coupling", "program": "dft", "known_error": "In our three tests on gaps that end in an empty f level, HSE06 without spin–orbit coupling lay 0 to 1.1 eV above the measured optical gap."}, "notes": ["HSE06's band edges were sought on its k-mesh, at points where the ground state's bands lie at or near their edges, and where its own levels pointed to a narrower gap. So a place that symmetry doesn't fix is usually taken from those bands, and is only rough.", "Coordinates of k are in the reciprocal axes of the conventional cell."], "values": {"band_gap_eV": 2.25, "gap_type": "indirect", "valence_top_at": "near k = (0.71, 0.49, −0.16)", "conduction_bottom_at": "Γ", "least_direct_gap_eV": 2.6, "least_direct_gap_at": "Γ", "band_gap_with_spin_orbit_eV": 2.23}, "structure": {"cell": {"a": 10.801, "b": 3.323, "c": 8.027, "beta": 122.9}, "sites": [["Ce", "2a", 0, 0, 0], ["Mg", "4i", 0.1985, 0, 0.8121], ["Mg", "4i", 0.3669, 0, 0.618], ["N", "4i", 0.2262, 0, 0.3102], ["N", "4i", 0.4133, 0, 0.1246]], "relaxed_in": "r²SCAN", "starting_structure": "a calculated one from the Alexandria database"}, "ground_state": {"method": "r²SCAN", "program": "dft", "energy_above_hull_meV_per_atom": 88, "band_gap_eV": 1.59, "magnetic_order": "none"}, "notes_on_the_results": {"notes": ["The gap with spin–orbit coupling is HSE06's, less the 0.02 eV that the coupling takes from the gap in r²SCAN on this structure."]}, "run_times": {"this_property": ["HSE06 single point with band energies (9 atoms, 81 k-points, bands at 10 k-points): 2.0 min on 16 vCPUs (Intel Xeon).", "r²SCAN+SOC single point with band energies (9 atoms, 81 k-points, with a search for the band edges over many further k-points): 12 s on 16 vCPUs (Intel Xeon).", "Together these used 36 vCPU-minutes.", "Of these, the runs added for a study of the band edges with spin–orbit coupling (methods run: r²SCAN+SOC) used 3.2 vCPU-minutes.", "A calculation may also rest on runs that weren't added for it."]}}